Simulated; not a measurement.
{"formula": "Sr2MgAu4Ga3", "space_group": "P-4m2", "property": "electric field gradients and quadrupole couplings", "method": {"name": "r²SCAN", "program": "dft", "known_error": "These runs use's own PAW data, which differ from the ground state's."}, "notes": ["The gradients are for atoms at rest. Vzz is the tensor's principal value of largest size. A coupling is the size of eQVzz/h, for the isotope's tabulated quadrupole moment Q (Stone, IAEA, INDC(NDS)-0833, 2021). A site's number counts its element's sites in the structure's order.", "Spin–orbit coupling is left out, which can move the gradients at and beside Au. In our tests it moved some heavy elements' by next to nothing, and Bi's in Bi₂Se₃ by over half."], "caution": "Some of these results are doubtful; see the notes after them.", "values": {"sites": {"Sr": {"Vzz_1e21_V_per_m2": 1.63, "asymmetry": 0.17, "isotope": "87Sr", "quadrupole_coupling_size_MHz": 12.0, "highest_NQR_line_MHz": 2.0}, "Mg": {"Vzz_1e21_V_per_m2": 0.48, "asymmetry": 0.0, "isotope": "25Mg", "quadrupole_coupling_size_MHz": 2.3, "highest_NQR_line_MHz": 0.689}, "Au1": {"Vzz_1e21_V_per_m2": 6.09, "asymmetry": 0.0, "Vzz_axis": "along c", "isotope": "197Au", "quadrupole_coupling_size_MHz": 80.5, "highest_NQR_line_MHz": 40.3}, "Au2": {"Vzz_1e21_V_per_m2": 6.05, "asymmetry": 0.0, "Vzz_axis": "along c", "isotope": "197Au", "quadrupole_coupling_size_MHz": 80.0, "highest_NQR_line_MHz": 40.0}, "Au3": {"Vzz_1e21_V_per_m2": 17.3, "asymmetry": 0.08, "Vzz_axis": "at right angles to c", "isotope": "197Au", "quadrupole_coupling_size_MHz": 228, "highest_NQR_line_MHz": 114}, "Ga1": {"Vzz_1e21_V_per_m2": -0.61, "asymmetry": 0.0, "isotope": "69Ga", "quadrupole_coupling_size_MHz": 2.54, "highest_NQR_line_MHz": 1.27}, "Ga2": {"Vzz_1e21_V_per_m2": -0.67, "asymmetry": 0.27, "isotope": "69Ga", "quadrupole_coupling_size_MHz": 2.78, "highest_NQR_line_MHz": 1.41}}}, "structure": {"cell": {"a": 4.513, "c": 10.739}, "sites": [["Sr", "2g", 0, 0.5, 0.2592], ["Mg", "1a", 0, 0, 0], ["Au", "1c", 0.5, 0.5, 0.5], ["Au", "1d", 0, 0, 0.5], ["Au", "2g", 0, 0.5, 0.8634], ["Ga", "1b", 0.5, 0.5, 0], ["Ga", "2g", 0, 0.5, 0.6239]], "relaxed_in": "r²SCAN", "starting_structure": "a calculated one from the Alexandria database"}, "ground_state": {"method": "r²SCAN", "program": "dft", "energy_above_hull_meV_per_atom": 14, "magnetic_order": "none"}, "notes_on_the_results": {"notes": ["By Löwdin's projections in the DFT code, Au1's d orbitals hold 9.61 electrons, and dxy + dx²−y² − (dxz + dyz)/2 − dz² is 0.00, with z along the axis of Vzz; Au2's d orbitals hold 9.61 electrons, and dxy + dx²−y² − (dxz + dyz)/2 − dz² is 0.00, with z along the axis of Vzz; Au3's d orbitals hold 9.65 electrons, and dxy + dx²−y² − (dxz + dyz)/2 − dz² is −0.04, with z along the axis of Vzz. These counts move charge from anions to cations, so they compare only between sites with like neighbours, and to about 0.03 electron. A positive imbalance makes Vzz more positive, but uneven p orbitals, which aren't counted, often outweigh it.", "The gradient at Au1, Au2 and Au3 is less sure than the known error says. Those of linear gold(I) were 11 to 38% too small, and those of square-planar gold(III) up to 1.9 mm/s off, most of all where the measured one is near zero.", "At Sr, Mg, Ga1 and Ga2, a coarser mesh of k-points may change the gradient by up to a quarter, or by 0.04 × 10²¹ V/m² where it is small."]}, "run_times": {"this_property": ["r²SCAN single point with electric field gradients (10 atoms, 1,800 k-points): 2.4 min on 4 vCPUs (Intel Xeon).", "r²SCAN single point with electric field gradients on a coarser k-mesh as a check (10 atoms, 800 k-points): 77 s on 4 vCPUs (Intel Xeon).", "r²SCAN single point (10 atoms, 384 k-points): 41 s on 4 vCPUs (AMD EPYC).", "Together these used 17 vCPU-minutes."]}}